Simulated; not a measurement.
{"formula": "CuGaTeS", "space_group": "I2_12_12_1", "property": "elastic stiffness", "method": {"name": "r²SCAN, from the stresses under strains of about 1% with the atoms relaxed, at 0 K", "program": "dft", "known_error": "In our tests of r²SCAN on semiconductors and insulators without moments, the bulk modulus was typically 6% from the measured one (167 crystals), and the shear modulus 4%, mostly too high (57)."}, "notes": ["The constants are the independent ones, in Voigt's notation, with x along a and y in the plane of a and b.", "The first three moduli are a polycrystal's, as Hill's means of Reuss's and Voigt's bounds, and they give the sound speeds and the Debye temperature. The hydrostatic bulk modulus is a single crystal's, in the limit of zero pressure. The minimum conductivity is Cahill's estimate of what vibrations alone would carry in the same solid fully disordered, at high temperature, and isn't the crystal's.", "An elastically stable crystal can still have unstable vibrations.", "The values leave out spin–orbit coupling.", "The remaining notes are on the crystal's structure and ground state.", "r²SCAN puts Cu's and Ag's filled d levels too high, so such a compound's gap is typically 0.6 to 1.1 eV too narrow, and can close."], "values": {"bulk_modulus_GPa": 66.4, "shear_modulus_GPa": 31.3, "young_modulus_GPa": 81.2, "poisson_ratio": 0.3, "elastically_stable": true, "elastic_constants_GPa": {"C11": 92.6, "C12": 54.3, "C13": 51.8, "C22": 92.2, "C23": 53.5, "C33": 93.8, "C44": 42.3, "C55": 40.1, "C66": 45.7}, "density_g_per_cm3": 5.35, "hydrostatic_bulk_modulus_GPa": 66.4, "bulk_modulus_bounds_GPa": [66.4, 66.4], "shear_modulus_bounds_GPa": [29.1, 33.6], "universal_anisotropy_index": 0.76, "bulk_over_shear_modulus": 2.12, "young_moduli_along_x_y_z_GPa": [54.1, 52.1, 56.0], "linear_compressibilities_along_x_y_z_per_TPa": [5.09, 4.92, 5.04], "longitudinal_sound_speed_km_per_s": 4.5, "transverse_sound_speed_km_per_s": 2.42, "mean_sound_speed_km_per_s": 2.7, "debye_temperature_K": 284, "minimum_lattice_thermal_conductivity_W_per_m_K": 0.65}, "structure": {"cell": {"a": 5.652, "b": 5.713, "c": 11.261}, "sites": [["Cu", "4c", 0, 0.25, 0.0992], ["Ga", "4c", 0, 0.25, 0.6142], ["Te", "4a", 0.2303, 0, 0.25], ["S", "4b", 0.25, 0.5079, 0]], "relaxed_in": "r²SCAN", "starting_structure": "a calculated one from the Open Quantum Materials Database"}, "ground_state": {"method": "r²SCAN", "program": "dft", "energy_above_hull_meV_per_atom": 66, "magnetic_order": "none"}, "run_times": {"this_property": ["r²SCAN relaxation in a fixed cell for the elastic constants, 7 runs (8 atoms, 300 k-points): from 14 s (3 steps) to 37 s (5 steps) on 16 vCPUs (AMD EPYC), summing to 3.1 min."]}}